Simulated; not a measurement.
{"material": "amorphous Hf₄₆Al₂₅Zr₁₇Si₁₂ oxide", "family": "amorphous high-κ oxides", "design": {"base": "Hf", "second": "Zr", "second_percent": 17, "third": "Si", "third_percent": 12, "fourth": "Al", "fourth_percent": 25, "nitrogen": 0}, "nominal_atomic_percent": {"Al": 8.7, "Hf": 16.0, "O": 65.22, "Si": 4.17, "Zr": 5.91}, "method": "One cell of this glass, which learned potentials quenched from the melt and DFT then relaxed. One cell's values scatter about the glass's. Springs kept the hot anions from pairing. So fast a quench leaves more disorder than a real glass has, and the composition may really crystallise or unmix. VASP then calculated the cells in r²SCAN+rVV10 at one k-point, without spin. A cell counts as relaxed if no force is over 0.15 eV/Å. A learned potential proposes how the ions follow a strain or a field, and directions in which it slides are pinned. That can leave one cell's modulus a fifth too high. The moduli are Voigt's averages, an upper bound. Neighbours are counted within 1.32 times the cation's usual distance to its three nearest anions, and their means are over the cations. The mean bond length averages each kind of bond's median. The formation energy is from the elements' crystals and molecules, whose runs had their own cutoff and k-meshes, with no correction. The electrons' responses are plain r²SCAN's. The spectrum is of independent electrons on a finer mesh, with the empty bands raised by HSE06's shift. Tauc's line is fitted where α is 30,000 to 200,000 per cm, and no gap is given where it ends well below the cells' lowest transitions. The index is at 633 nm, from ε∞ in a finite field, with that spectrum's dispersion.", "check_against_measurements": {"summary": "Against measurements on dense films and bulk glasses of oxides and oxynitrides, this method's mean error, and its root-mean-square error in a change, were: density 1% low and 5% (45 cases); Young's modulus 18% low and 21% (29 cases); index 1% high and 3% (34 cases); dielectric constant κ 3% low and 37% (76 cases); Tauc gap 13% low and 23% (31 cases, and 1 with no value). Over amorphous materials of all sorts, they were 1% high and 2% for 50 bond lengths, and 1% high and 13% for 53 coordination numbers. No formation energy or thermal conductivity was compared.", "properties": {"density": {"bar": "met", "least_change_taken_as_resolved": "12%"}, "Young's modulus": {"bar": "missed, with an error in a change of 21% (23% among films), against a bar of 11% and 64% for predicting no change", "least_change_taken_as_resolved": "26%"}, "refractive index": {"bar": "missed, with an error in a change of 4.1% among films, against a bar of 3.5% and 19% for predicting no change", "least_change_taken_as_resolved": "7%"}, "dielectric constant κ": {"bar": "missed, with an error in a change of 37% (45% among films), against a bar of 15% and 90% for predicting no change", "least_change_taken_as_resolved": "57%"}, "Tauc gap": {"bar": "missed, with an error in a change of 23%, against a bar of 9% and 39% for predicting no change", "least_change_taken_as_resolved": "26%"}, "mean bond length": {"bar": "missed, with an error in a change of 2.7% among films, against a bar of 2% and 22% for predicting no change", "least_change_taken_as_resolved": "4%"}, "mean coordination number": {"bar": "missed, with an error in a change of 13% (15% among films), against a bar of 10% and 69% for predicting no change", "least_change_taken_as_resolved": "17%"}}}, "atoms_in_the_cell": {"Al": 10, "Hf": 16, "O": 67, "Si": 4, "Zr": 6}, "density_g_per_cm3": 6.525, "youngs_modulus_gpa": 142.674, "mean_coordination": 5.611, "mean_bond_length_angstrom": 1.996, "formation_energy_ev_per_atom": -3.473, "static_dielectric_constant": 14.969, "refractive_index": 1.958, "tauc_gap_ev": 5.465, "bulk_modulus_gpa": 109.438, "shear_modulus_gpa": 55.614, "electronic_dielectric_constant": 3.733, "hse06_gap_between_levels_at_gamma_ev": 5.333, "failures": [], "structure_from_the_learned_potential": {"cubic_cell_side_angstrom": 10.749, "positions_angstrom": {"Al": [[4.337, 10.086, 10.106], [0.098, 2.718, 0.255], [0.688, 8.276, 8.375], [1.235, 7.8, 0.553], [6.465, 7.961, 8.797], [9.901, 5.631, 0.071], [3.055, 0.969, 4.553], [7.914, 5.193, 4.904], [1.284, 3.62, 3.816], [2.897, 9.617, 2.268]], "Hf": [[9.187, 1.797, 4.75], [0.154, 9.666, 5.545], [2.056, 6.793, 3.907], [8.872, 10.353, 2.351], [6.111, 2.606, 5.13], [2.267, 5.266, 0.619], [5.097, 5.699, 6.096], [8.673, 3.557, 2.145], [7.335, 3.202, 7.971], [0.518, 5.829, 6.585], [6.471, 0.129, 7.322], [0.818, 10.723, 10.676], [3.571, 6.948, 8.696], [7.03, 8.579, 4.46], [5.057, 7.285, 0.948], [5.568, 0.05, 2.397]], "O": [[10.658, 1.48, 9.506], [3.547, 4.995, 7.187], [4.753, 0.729, 0.414], [9.594, 10.343, 0.466], [1.743, 6.906, 7.886], [10.419, 0.915, 6.129], [8.265, 1.305, 8.189], [9.084, 3.158, 6.634], [3.511, 5.196, 9.736], [8.751, 5.071, 9.617], [6.065, 9.254, 6.14], [8.762, 8.322, 3.1], [6.777, 4.397, 6.293], [10.18, 7.348, 7.639], [1.933, 1.905, 7.51], [4.314, 0.54, 5.765], [4.365, 9.239, 1.282], [3.469, 0.341, 2.959], [3.979, 2.419, 9.263], [1.441, 9.4, 1.399], [1.327, 5.088, 4.863], [7.178, 9.703, 8.845], [7.679, 7.188, 7.838], [10.33, 4.28, 1.167], [6.536, 6.711, 10.312], [0.815, 9.784, 7.514], [0.713, 6.24, 10.431], [7.754, 3.49, 4.189], [4.781, 0.008, 8.44], [8.55, 5.619, 3.196], [2.648, 2.611, 4.274], [4.134, 5.741, 1.856], [7.428, 1.102, 5.538], [10.106, 10.634, 3.959], [1.388, 6.746, 2.049], [9.089, 6.907, 0.925], [3.37, 8.824, 7.255], [2.193, 4.16, 2.386], [8.618, 1.601, 2.755], [5.858, 2.203, 7.149], [7.304, 4.561, 1.0], [5.214, 9.11, 3.705], [7.229, 10.357, 3.515], [8.988, 2.386, 0.369], [6.548, 2.04, 9.872], [5.421, 1.945, 3.303], [1.501, 3.65, 10.258], [4.912, 8.403, 9.724], [0.479, 8.72, 9.994], [2.688, 8.642, 3.659], [4.926, 4.273, 4.5], [5.278, 6.942, 7.695], [6.662, 7.347, 2.213], [7.135, 10.674, 1.05], [2.945, 7.328, 0.041], [2.079, 10.451, 5.374], [8.84, 8.697, 5.835], [6.766, 6.614, 5.017], [0.797, 7.66, 5.235], [3.81, 6.907, 5.074], [0.686, 4.162, 7.635], [10.373, 3.175, 3.797], [6.334, 4.468, 9.123], [9.218, 5.961, 5.939], [0.912, 1.466, 1.184], [4.724, 3.229, 0.908], [2.614, 10.424, 9.668]], "Si": [[7.229, 5.189, 10.24], [8.804, 7.36, 6.788], [5.03, 2.189, 10.453], [8.276, 6.966, 2.293]], "Zr": [[10.568, 2.197, 7.621], [4.154, 3.649, 2.747], [8.186, 0.726, 10.183], [2.867, 0.074, 7.603], [3.958, 9.034, 5.337], [2.679, 3.674, 8.51]]}}, "structure_relaxed_by_dft": {"cubic_cell_side_angstrom": 10.732, "positions_angstrom": {"Al": [[4.34, 10.077, 10.1], [0.104, 2.714, 0.261], [0.688, 8.271, 8.354], [1.232, 7.791, 0.543], [6.464, 7.951, 8.787], [9.881, 5.613, 0.045], [3.058, 0.975, 4.549], [7.91, 5.168, 4.901], [1.271, 3.617, 3.813], [2.89, 9.602, 2.275]], "Hf": [[9.165, 1.783, 4.74], [0.163, 9.646, 5.535], [2.064, 6.76, 3.887], [8.869, 10.326, 2.346], [6.086, 2.591, 5.136], [2.264, 5.258, 0.614], [5.1, 5.689, 6.086], [8.668, 3.54, 2.153], [7.339, 3.222, 7.974], [0.52, 5.828, 6.577], [6.471, 0.134, 7.304], [0.821, 10.714, 10.667], [3.568, 6.971, 8.68], [7.007, 8.563, 4.443], [5.051, 7.286, 0.956], [5.563, 0.054, 2.393]], "O": [[10.67, 1.482, 9.501], [3.539, 4.991, 7.159], [4.752, 0.74, 0.418], [9.586, 10.32, 0.46], [1.738, 6.892, 7.883], [10.412, 0.907, 6.107], [8.28, 1.322, 8.18], [9.064, 3.153, 6.604], [3.497, 5.2, 9.707], [8.713, 5.024, 9.591], [6.039, 9.237, 6.127], [8.769, 8.297, 3.097], [6.772, 4.389, 6.292], [10.165, 7.344, 7.625], [1.915, 1.903, 7.481], [4.325, 0.575, 5.759], [4.353, 9.236, 1.28], [3.462, 0.343, 2.96], [3.957, 2.399, 9.222], [1.44, 9.388, 1.4], [1.327, 5.073, 4.862], [7.188, 9.684, 8.817], [7.676, 7.164, 7.84], [10.314, 4.277, 1.154], [6.521, 6.698, 10.309], [0.805, 9.782, 7.499], [0.712, 6.229, 10.405], [7.731, 3.471, 4.188], [4.791, 10.732, 8.431], [8.544, 5.595, 3.192], [2.639, 2.61, 4.261], [4.118, 5.749, 1.874], [7.41, 1.08, 5.528], [10.094, 10.612, 3.95], [1.386, 6.74, 2.032], [9.06, 6.878, 0.906], [3.349, 8.81, 7.258], [2.18, 4.179, 2.397], [8.588, 1.584, 2.751], [5.868, 2.197, 7.153], [7.281, 4.542, 1.012], [5.191, 9.1, 3.694], [7.222, 10.33, 3.504], [8.98, 2.375, 0.38], [6.537, 2.045, 9.848], [5.416, 1.942, 3.292], [1.505, 3.639, 10.256], [4.927, 8.403, 9.722], [0.485, 8.717, 9.972], [2.666, 8.619, 3.656], [4.917, 4.259, 4.506], [5.277, 6.946, 7.68], [6.657, 7.34, 2.227], [7.126, 10.633, 1.041], [2.95, 7.331, 0.033], [2.1, 10.428, 5.369], [8.827, 8.685, 5.822], [6.766, 6.595, 5.01], [0.817, 7.638, 5.236], [3.819, 6.901, 5.061], [0.674, 4.156, 7.628], [10.343, 3.173, 3.775], [6.283, 4.462, 9.117], [9.208, 5.946, 5.932], [0.908, 1.464, 1.21], [4.686, 3.252, 0.88], [2.62, 10.409, 9.655]], "Si": [[7.192, 5.167, 10.237], [8.788, 7.347, 6.777], [5.011, 2.199, 10.42], [8.272, 6.946, 2.288]], "Zr": [[10.535, 2.184, 7.608], [4.145, 3.65, 2.74], [8.167, 0.721, 10.174], [2.876, 0.102, 7.605], [3.938, 9.013, 5.334], [2.662, 3.687, 8.486]]}}, "run_times": ["melt and quench on the learned potential PET-MAD-S 1.6 (with VASP's single points, to correct its pressure), 6 runs (98 to 103 atoms): 3,872 to 7,286 s each on 4 vCPUs (AMD EPYC, Intel Xeon).", "r²SCAN+rVV10 relaxation in VASP, 6 runs (98 to 103 atoms): 257 to 1,205 s each on 16 vCPUs (AMD EPYC, Intel Xeon).", "r²SCAN response to a field in VASP, 4 runs (98 to 103 atoms): 823 to 3,344 s each on 16 vCPUs (AMD EPYC, Intel Xeon).", "r²SCAN+rVV10 force constants in VASP, 4 runs (98 to 103 atoms): 461 to 720 s each on 16 vCPUs (AMD EPYC).", "r²SCAN+rVV10 elastic constants in VASP, 6 runs (98 to 103 atoms): 786 to 987 s each on 16 vCPUs (AMD EPYC, Intel Xeon).", "HSE06 levels in VASP, 4 runs (98 to 103 atoms): 192 to 274 s each on 16 vCPUs (AMD EPYC, Intel Xeon).", "r²SCAN optical spectrum in VASP, 4 runs (98 to 103 atoms): 410 to 1,017 s each on 16 vCPUs (AMD EPYC, Intel Xeon)."]}